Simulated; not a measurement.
{"formula": "La2Mg4PtAu", "space_group": "Amm2", "property": "electric field gradients and quadrupole couplings", "method": {"name": "r²SCAN", "program": "dft", "known_error": "These runs use's own PAW data, which differ from the ground state's."}, "notes": ["The gradients are for atoms at rest. Vzz is the tensor's principal value of largest size. A coupling is the size of eQVzz/h, for the isotope's tabulated quadrupole moment Q (Stone, IAEA, INDC(NDS)-0833, 2021). A site's number counts its element's sites in the structure's order.", "Spin–orbit coupling is left out, which can move the gradients at and beside Pt and Au. In our tests it moved some heavy elements' by next to nothing, and Bi's in Bi₂Se₃ by over half.", "We haven't compared a gradient at Pt with measurement, so the known error doesn't cover it."], "caution": "Some of these results are doubtful; see the notes after them.", "structure": {"cell": {"a": 8.284, "b": 4.43, "c": 10.503}, "sites": [["La", "2a", 0, 0, 0], ["La", "2b", 0.5, 0, 0.1166], ["Mg", "4c", 0.19, 0, 0.7135], ["Mg", "4c", 0.2997, 0, 0.404], ["Pt", "2a", 0, 0, 0.2834], ["Au", "2b", 0.5, 0, 0.8284]], "relaxed_in": "r²SCAN", "starting_structure": "a calculated one from the Open Quantum Materials Database"}, "values": {"sites": {"La1": {"Vzz_1e21_V_per_m2": 8.1, "asymmetry": 0.17, "isotope": "139La", "quadrupole_coupling_size_MHz": 40.3, "highest_NQR_line_MHz": 8.62}, "La2": {"Vzz_1e21_V_per_m2": 8.35, "asymmetry": 0.39, "isotope": "139La", "quadrupole_coupling_size_MHz": 41.6, "highest_NQR_line_MHz": 8.77}, "Mg1": {"Vzz_1e21_V_per_m2": 0.75, "asymmetry": 0.68, "isotope": "25Mg", "quadrupole_coupling_size_MHz": 3.59, "highest_NQR_line_MHz": 1.0}, "Mg2": {"Vzz_1e21_V_per_m2": -0.96, "asymmetry": 0.12, "isotope": "25Mg", "quadrupole_coupling_size_MHz": 4.6, "highest_NQR_line_MHz": 1.38}, "Pt": {"Vzz_1e21_V_per_m2": 33.5, "asymmetry": 0.41}, "Au": {"Vzz_1e21_V_per_m2": 29.7, "asymmetry": 0.39, "Vzz_axis": "along c (towards a neighbouring La)", "isotope": "197Au", "quadrupole_coupling_size_MHz": 393, "highest_NQR_line_MHz": 202}}}, "ground_state": {"method": "r²SCAN", "program": "dft", "energy_above_hull_meV_per_atom": 1, "magnetic_order": "none"}, "notes_on_the_results": {"notes": ["By Löwdin's projections in the DFT code, Au's d orbitals hold 9.69 electrons, and dxy + dx²−y² − (dxz + dyz)/2 − dz² is +0.04, with z along the axis of Vzz. These counts move charge from anions to cations, so they compare only between sites with like neighbours, and to about 0.03 electron. A positive imbalance makes Vzz more positive, but uneven p orbitals, which aren't counted, often outweigh it.", "The gradient at Pt is what is left of large parts that cancel.", "The gradient at Au is less sure than the known error says. Those of linear gold(I) were 11 to 38% too small, and those of square-planar gold(III) up to 1.9 mm/s off, most of all where the measured one is near zero.", "At La1, La2, Mg1, Mg2 and Pt, a coarser mesh of k-points may change the gradient by up to a quarter, or by 0.04 × 10²¹ V/m² where it is small."]}, "run_times": {"this_property": ["r²SCAN single point with electric field gradients (8 atoms, 2,000 k-points): 1.8 min on 4 vCPUs (Intel Xeon).", "r²SCAN single point with electric field gradients on a coarser k-mesh as a check (8 atoms, 1,024 k-points): 1.8 min on 4 vCPUs (Intel Xeon).", "r²SCAN single point (8 atoms, 480 k-points): 45 s on 4 vCPUs (AMD EPYC).", "Together these used 17 vCPU-minutes."]}}